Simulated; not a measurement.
{"formula": "Mg6RhAu2", "space_group": "P-3m1", "property": "Bader charges", "method": {"name": "r²SCAN, with Bader's analysis of the density", "program": "our DFT code", "known_error": "In our tests on over 100 crystals, our DFT code's and VASP's mean charges of an element differed by 0.01 e in the median, and by about 0.3 e at most, in perchlorates, where our DFT code's match a calculation with all the electrons."}, "notes": ["Sites are numbered by element in the order of the structure's list, and are given only where an element's atoms differ by 0.05 e or more.", "A Bader charge is not an oxidation state: in a salt it's usually smaller, and in an alloy it also counts how the atoms share the space.", "Our own script averages the atoms' charges, and gives any maximum of the density on a bond between two like atoms of a non-metal or metalloid to those atoms.", "Electrons between the atoms, as in an electride, count as an atom's unless the density has a maximum there.", "The values leave out spin–orbit coupling."], "values": {"mean_charges_e": {"Mg": 1.47, "Rh": -2.02, "Au": -3.39}, "charges_of_unlike_sites_e": {"Mg1": 1.47, "Mg2": 1.58, "Mg3": 1.35}, "mean_basin_volumes_Å3": {"Mg": 7.0, "Rh": 29.8, "Au": 44.4}}, "structure": {"cell": {"a": 4.637, "c": 8.617}, "sites": [["Mg", "2c", 0, 0, 0.2987], ["Mg", "2d", "1/3", "2/3", 0.0847], ["Mg", "2d", "1/3", "2/3", 0.4382], ["Rh", "1a", 0, 0, 0], ["Au", "2d", "1/3", "2/3", 0.7595]], "relaxed_in": "r²SCAN", "starting_structure": "a calculated one from the Alexandria database"}, "ground_state": {"method": "r²SCAN", "program": "our DFT code", "energy_above_hull_meV_per_atom": 84, "magnetic_order": "none"}, "run_times": {"this_property": ["Our DFT code, r²SCAN single point with Bader charges (9 atoms, 648 k-points): 27 s on 4 vCPUs (Intel Xeon)."]}}